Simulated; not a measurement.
{"formula": "CuF2", "space_group": "Pbca", "property": "refractive index and optical absorption", "method": {"name": "r²SCAN by independent particles, moved to HSE06's gap, without excitons, local fields, phonons or spin–orbit coupling", "program": "dft", "known_error": "We have no test on magnets, and in our tests on 54 other crystals with direct gaps over 1.2 eV, it missed the refractive index measured below the gap by 3% on average."}, "notes": ["The onsets share the error of HSE06's gap. In our tests on 44 magnetic insulators of 3d metals, HSE06 missed the measured gap, mostly an edge of absorption, by 0.7 eV on average, and was usually too wide.", "Coordinates of k are in the reciprocal axes of the conventional cell.", "The remaining notes are on the crystal's structure and ground state.", "r²SCAN can choose the wrong magnetic order, or give one to a crystal that really has none."], "caution": "Some of these results are doubtful; see the notes after them.", "structure": {"cell": {"a": 4.673, "b": 5.072, "c": 5.552}, "sites": [["Cu", "4a", 0, 0, 0], ["F", "8c", 0.1767, 0.1886, 0.381]], "relaxed_in": "r²SCAN", "starting_structure": "a calculated one from the Alexandria database"}, "values": {"refractive_index_at_long_wavelengths": 1.63, "electronic_permittivity": 2.67, "refractive_index_at_589_nm": 1.66, "refractive_index_at_589_nm_by_polarisation": {"along a": 1.68, "along b": 1.73, "along c": 1.56}, "birefringence_at_long_wavelengths": 0.15, "birefringence_at_589_nm": 0.167, "abbe_number": 36, "onset_of_direct_absorption_at_1_per_μm_eV": 5.02, "onset_above_band_gap_eV": 0.06, "onset_of_direct_absorption_at_10_per_μm_eV": 5.06, "direct_absorption_at_589_nm_per_μm": 0, "efficiency_of_an_ideal_solar_cell_0.5_μm_thick_by_direct_absorption_percent": 0.0}, "ground_state": {"method": "r²SCAN", "program": "dft", "energy_above_hull_meV_per_atom": 13, "magnetic_order": "antiferromagnetic"}, "notes_on_the_results": {"notes": ["Every transition is moved up by 3.22 eV, which makes the least direct gap 5.02 eV, as in HSE06. The band gap in HSE06 is 4.96 eV, and without phonons nothing is absorbed between the two.", "The transition across r²SCAN's least direct gap, at a point near k = (0.38, 0.44, 0.33), is forbidden or nearly so: its Kane energy 2|p|²/m is under 0.01 eV. No transition at that point up to 3.0 eV higher has a mean Kane energy of 1 eV. But absorption is strong just above that gap, so the transition across the least direct gap doesn't describe the edge.", "Up to 12 eV, the mean ε₂, smoothed by 0.1 eV, has 7 peaks, of which the lowest in energy and the most prominent are 1.6 at 5.2 eV, 2.7 at 6.1 eV, 2.0 at 6.7 eV and 1.5 at 9.5 eV.", "The shift exceeds the gap that it corrects, so the strength of the absorption near the edge is uncertain. Where that absorption is strong, the index is uncertain too, even at long wavelengths. In a magnet one shift for all transitions is crude, and those within an ion's own shell, which colour many such crystals, are missing.", "The remaining notes are on the crystal's structure and ground state.", "The crystal lies 13 meV per atom above another structure of this formula, a measured one (COD 1533167) in space group P2_1/c.", "Without a U, the gap in r²SCAN of a compound with moments on an open d shell can be several times too narrow."]}, "run_times": {"this_property": ["HSE06 single point with band energies (12 atoms, 54 k-points, bands at 9 k-points, spin-polarised): 38 s on 16 vCPUs (AMD EPYC).", "r²SCAN single point with independent-particle optics (12 atoms, 300 k-points, 150-point k-mesh for the optics, 98 bands, k·p interpolation between the k-points, spin-polarised): 32 s on 16 vCPUs (AMD EPYC).", "r²SCAN single point with independent-particle optics (12 atoms, 300 k-points, 1 k-point for the optics, 17 empty bands, spin-polarised): 36 s on 16 vCPUs (AMD EPYC).", "Together these used 28 vCPU-minutes."]}}